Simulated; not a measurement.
{"formula": "Ti2CoRh", "space_group": "P4/mmm", "property": "magnetic moments under pressure", "method": {"name": "r²SCAN, from cells of slightly less and more volume with the shape and atoms relaxed, at 0 K", "program": "dft", "known_error": "In our tests of r²SCAN on three strongly magnetic metals, the net moment's fall with pressure was within 12% of the measured one in two of them, but three times too small in YFe₂, and in 29 crystals whose d ln m/d ln V was 1 or more, another meta-GGA found no magnetic order in half, and typically differed by a factor of two in the rest."}, "notes": ["The remaining notes are on the crystal's structure and ground state.", "r²SCAN can give a metal moments that are too large, or that the real one lacks, and can choose the wrong order."], "caution": "The crystal's structure or ground state is in some doubt; see the notes after the results.", "structure": {"cell": {"a": 3.001, "c": 6.24}, "sites": [["Ti", "2g", 0, 0, 0.2383], ["Co", "1c", 0.5, 0.5, 0], ["Rh", "1d", 0.5, 0.5, 0.5]], "relaxed_in": "r²SCAN", "starting_structure": "a calculated one from the Alexandria database"}, "values": {"log_moment_slope_with_log_volume": 1.6, "hydrostatic_bulk_modulus_GPa": 184}, "ground_state": {"method": "r²SCAN", "program": "dft", "energy_above_hull_meV_per_atom": 0, "magnetic_order": "antiferromagnetic"}, "notes_on_the_results": {"notes": ["With 2% less and more volume (steps of 0.02 in ln V), and the shape and atoms relaxed, in the same magnetic order, the pressure changes by +3.83 and −3.52 GPa, which is a bulk modulus of 184 GPa. Each 1% of volume changes a by 0.36% and c by 0.29%.", "The integral of the spin density's size, which is 0.51 μB per atom, changes by −3.09% when squeezed and by +3.30% when stretched, so d ln m/d ln V is 1.60.", "The remaining notes are on the crystal's structure and ground state.", "Against the structure on which the magnetic orders were first compared, the lowest one's relaxation strains the crystal by up to 2.0%."]}, "run_times": {"this_property": ["r²SCAN relaxation in a fixed cell, 5 runs (8 atoms, 768 k-points, spin-polarised): from 13 s (1 step) to 22 s (3 steps) on 16 vCPUs (AMD EPYC), summing to 87 s."]}}